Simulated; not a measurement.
{"formula": "Sc6C2AsS3", "space_group": "C2/m", "property": "plasma frequency and Fermi velocity", "method": {"name": "r²SCAN", "program": "The DFT code and BoltzTraP2 26.3.1", "known_error": "In our tests on 28 metals, its plasma frequencies missed the measured ones by 13% in the median and were mostly too high, most of all in the magnets Fe and FeSn, at 1.7 and 2.6 times the measured."}, "notes": ["BoltzTraP2 interpolated the bands from 262 irreducible k-points. The sums over the Fermi surface are at 300 K, without spin–orbit coupling. The plasma frequency is Drude's, unscreened. All electrons are taken to have one mean free path λ, which isn't calculated. Correlations that make electrons heavier are left out."], "values": {"plasma_frequency_eV": 3.14, "rms_fermi_velocity_1e5_m_per_s": 5.81, "resistivity_times_mean_free_path_1e-16_ohm_m2": 29.8, "lowest_plasma_frequency_eV": 2.68, "highest_plasma_frequency_eV": 3.54, "resistivity_times_mean_free_path_along_best_axis_1e-16_ohm_m2": 24.1, "resistivity_times_mean_free_path_along_worst_axis_1e-16_ohm_m2": 40.7}, "structure": {"cell": {"a": 15.78, "b": 3.558, "c": 7.314, "beta": 103.96}, "sites": [["Sc", "4i", 0.1722, 0, 0.1239], ["Sc", "4i", 0.1784, 0, 0.5631], ["Sc", "4i", 0.4806, 0, 0.7353], ["C", "4i", 0.3297, 0, 0.6604], ["As", "2a", 0, 0, 0], ["S", "2c", 0, 0, 0.5], ["S", "4i", 0.3367, 0, 0.1677]], "relaxed_in": "r²SCAN", "starting_structure": "a calculated one from the Alexandria database"}, "ground_state": {"method": "r²SCAN", "program": "dft", "energy_above_hull_meV_per_atom": 40, "magnetic_order": "none"}, "notes_on_the_results": {"notes": ["The plasma frequency is 3.54 eV along b, 3.14 at 15° from the normal to the ab plane and 2.68 at 15° from a, with a root mean square of 3.14. On their own k-mesh, these sums have 0.19 states per eV and atom at the Fermi level.", "The resistivity times λ is 24.1 × 10⁻¹⁶ Ω m² along b, 29.1 at 19° from the normal to the ab plane and 40.7 at 19° from a, with a harmonic mean of 29.8."]}, "run_times": {"this_property": ["r²SCAN single point with band energies, 3 runs (12 atoms, 240 k-points): from 14 s (bands at 109 k-points) to 23 s (bands at 320 k-points) on 16 vCPUs (AMD EPYC), summing to 56 s.", "BoltzTraP2, band interpolation and Boltzmann transport, 2 runs (12 atoms, 2 bands): 2 s (262 irreducible k-points) and 3 s (109 irreducible k-points) on 4 vCPUs (AMD EPYC).", "Together these used 15 vCPU-minutes."]}}